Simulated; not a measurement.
{"property": "capture of carriers at a defect's level", "host": "zinc-blende GaAs", "formula": "GaAs", "space_group": "F-43m", "defect": "O on a site of As next to Si on a site of Ga", "symbol": "O_As–Si_Ga", "level": "(-1/-2)", "method": "Every value is calculated by DFT, and not measured, in our plane-wave PAW DFT code. Each is under its method's name: the screened hybrid HSE06; DD-r²SCAN, which is r²SCAN with a share of 1/ε∞ = 0.086 of unscreened exact exchange; the middle-range hybrid HISS; or plain r²SCAN, whose gap is too narrow. The cell has 216 sites, on r²SCAN's lattice, with one mean-value k-point and smooth cutoffs centred on 510 eV (HSE06 and HISS) and 540 eV (DD-r²SCAN and r²SCAN). The defect's runs and the band edges take large frozen cores for As. Each charge's start came from a search of many sites, shapes and spins in r²SCAN and HSE06, on an earlier build. HSE06 relaxed those starts. To find two states that a downhill path joins, one charge's structure is then given the other charge and relaxed. Each method relaxed both states at those spins, and followed each along the line through the minima, with closed shells kept unpolarised. Lower electronic states were searched for at both minima's structures, and not at the other points. The points take a looser SCF tolerance than the default, which moved a test's energy by under 0.2 meV. Where the carrier leaves its orbital on the defect, the difference of the two curves is extended as a straight line. Levels have Kumagai and Oba's correction (Phys. Rev. B 89, 195205), and count from that method's own band edges. The ions beyond the cell are added, as a second vibration that a point charge displaces, to the relaxation energies, Huang–Rhys factors, light, barriers and cross-sections. Cross-sections follow Alkauskas, Yan and Van de Walle (Phys. Rev. B 90, 075202), on each method's anharmonic curves. All take HSE06's electron–phonon coupling with the bands within 26 meV of the edge, uncorrected for the cell's charge, and a point charge's Sommerfeld factor at HSE06's harmonic mean mass. That analysis is by our own code. There is no spin–orbit coupling, dispersion term, vibrational entropy or narrowing of the gap by vibrations.", "lab_check": {"result": "This kind missed most of the marks that were set before it was compared with measurements. Only its levels passed. The figures are HSE06's, mostly for Si, Ge and GaN, and no gate oxide or silicon nitride was checked.", "levels": "Passed in HSE06 and DD-r²SCAN, and missed in the other two. 55 of 57 were found, and missed by 0.13 eV on average (10% of the gap), and by up to 0.67. DD-r²SCAN's missed by 0.13, HISS's by 0.18 and r²SCAN's by 0.28. Differences within a host missed by 0.14 eV, which is 90% of their mean size, though those over 0.2 eV had the right sign in 93% of pairs. The only three in oxides (Ga₂O₃ and ZnO) were all about 0.4 eV too shallow (34 to 71% of their depth). HSE06's gaps of GaN and AlN are 8% too narrow, and the other hybrids' 5 to 16% too wide. Oxides' gaps may be further off.", "relaxation_energies": "Missed. 20 were too large by 0.17 eV on average (53% of the measured mean), as an offset and not a factor, and the other hybrids' were larger still. In GaN about 0.07 eV of that comes from how the measured ones are defined. Changes within a host were good to 28%, and those over 0.1 eV had the right sign in 96% of pairs. Ten phonon energies were 37% too low, largely as they leave out the ions beyond the cell.", "light": "Missed. All 16 energies were too low, by 0.45 eV on average (17%; DD-r²SCAN's missed by 12% and HISS's by 11%) and by up to 1.3 in ZnO, though changes over 0.2 eV within a host all had the right sign. Ten widths in GaN were within 11% on average, but their order was unreliable.", "cross_sections": "Missed badly. 30 of 44 got a value. The 16 that release under three times their relaxation energy were off by a median factor of 10, and by up to 10⁵. The other 14 were off by a median factor of about 6,000, and by up to 10¹⁰ or more, nearly all too low, as were all 7 at attractive centres.", "barriers": "Missed. The cross-sections' own had a value for only 11, which missed by 0.02 eV on average, or as much as their size. Of the 16 classical barriers on the curves, 8 were under 0.1 eV, and the rest were 0.12 to 2.3 eV. So a high barrier or a small cross-section here doesn't show that the real capture is slow."}, "known_error": "A random sample, of 69 levels of 25 defects, was repeated in HSE06 in a cell about twice as large, at one k-point. In gaps over 2 eV the levels moved by 0.3% of the gap on average, the relaxation energies by 1.5% of their mean and the barriers by 5% of theirs. In narrower gaps those were 1.3%, 7% and 27%, the last mostly in a few cases. Cross-sections typically moved under twofold, but at worst by over 10⁵ (in Ge). By the later, fuller set of those repeats, about one in nine distances between the minima, and one in seven Huang–Rhys factors, moved by 10% or more. Searching 26 crossings in all coordinates changed their barriers by about 20% of their mean, and lowered 5 by over 0.1 eV. In a small cell, VASP's HSE06 repeated 172 sums of the two relaxation energies to 0.3% of their mean in the wider gaps, and to 0.5% in the narrower. In one more it ended in another electronic state, and was 55% higher. A barrier that rests on an extended curve is rough. Searching 61 defects again, with three times the random moves, found a lower state at 7 of their 183 stable charges (4%).", "definitions": "Q is the mass-weighted distance along the straight line from the higher charge's minimum (x = 0) to the lower's (x = 1). A charge's relaxation energy is its energy at the other's structure above its own minimum. Its phonon energy is from the cell's curvature along Q about that minimum, and its Huang–Rhys factor counts the phonons in its relaxation. A barrier on the curves is the least classical energy at which the two states meet, with the carrier at its band's edge. Tunnelling or a crossing off the line can make a real activation energy far lower, and a repulsive centre's field adds to it. Marcus's is (released − λ)²/4λ, for the mean relaxation energy λ, where the two are within twofold. A capture is inverted if it releases more than the final charge's relaxation energy. Light's energies are vertical ones, between the level and that band's edge. They're given where they lie in the gap and both charges keep the carrier on the defect, and don't show that it glows. A width is at half height, for a Gaussian. It takes one vibration along the line for all those in the cell, and so is narrower than they would give wherever soft and stiff ones both take part. A cross-section is for direct capture by many phonons alone, into one final structure, and is the coefficient over √(3kT/m), with the density-of-states mass. It leaves out capture through excited or hydrogen-like states, other vibrations, Auger capture and light, so a real one can be far larger. The carrier is taken to be in its band, though many oxides trap holes by themselves. A host's atom between the sites, with an empty site beside it, has sometimes just swung aside by about 1 Å, with its bonds whole. A small v is a vacancy.", "notes_with_values_in_HSE06_unless_they_name_another_method": ["Some of these results are doubtful; see the notes after them."], "band_gap_eV": {"HSE06": 1.35, "DD-r²SCAN": 1.35, "HISS": 1.72, "r²SCAN": 0.96}, "level_above_valence_band_eV": {"HSE06": 1.4, "DD-r²SCAN": 1.41, "HISS": 1.69, "r²SCAN": 1.15}, "distance_between_the_minima_u½Å": {"HSE06": 9.96, "DD-r²SCAN": 10.16, "HISS": 10.59, "r²SCAN": 9.95}, "longest_move_of_an_atom_Å": {"HSE06": 0.67, "DD-r²SCAN": 0.69, "HISS": 0.69, "r²SCAN": 0.68}, "part_of_each_relaxation_energy_from_ions_beyond_the_cell_eV": 0.01, "states": [{"charge": -1, "net_spin_μB": 1, "structure_in_HSE06": "One O lies between the sites, with 1 Si at 1.60 Å and 1 Ga at 1.92 Å. One Si lies 0.36 Å from a 4-fold site of Ga, with 1 O at 1.60 Å and 3 As at 2.37 to 2.50 Å. A 4-fold site of As is empty, 1.23 Å from the O and 2.42 Å from the Si. Those two atoms are 1.60 Å apart. Of the host's other atoms, these have drawn together: Ga–Ga from 4.01 to 2.84 Å.", "relaxation_energy_eV": {"HSE06": 0.35, "DD-r²SCAN": 0.38, "HISS": 0.54, "r²SCAN": 0.31}, "phonon_energy_meV": {"HSE06": 9, "DD-r²SCAN": 10, "HISS": 10, "r²SCAN": 9}, "Huang_Rhys_factor": {"HSE06": 36.0, "DD-r²SCAN": 37.0, "HISS": 50.0, "r²SCAN": 33.0}}, {"charge": -2, "net_spin_μB": 0, "structure_in_HSE06": "One Ga lies between the sites, with 3 As at 2.50 to 2.93 Å, 2 Ga at 2.55 to 2.62 Å and 1 O at 2.75 Å. One O lies between the sites, with 1 Si at 1.58 Å and 1 Ga at 2.04 Å. One Si lies on a 4-fold site of Ga, with 1 O at 1.58 Å and 3 As at 2.36 to 2.44 Å. A 4-fold site of As is empty, 1.65 Å from the Ga, 1.22 Å from the O and 2.60 Å from the Si. A 4-fold site of Ga is empty, 1.04 Å from the Ga, 3.35 Å from the O and 4.21 Å from the Si. The two empty sites are 2.45 Å apart.", "relaxation_is_a_rough_one_from_an_extended_curve_in": "r²SCAN", "relaxation_energy_eV": {"HSE06": 0.72, "DD-r²SCAN": 0.69, "HISS": 0.69, "r²SCAN": 0.73}, "phonon_energy_meV": {"HSE06": 16, "DD-r²SCAN": 17, "HISS": 17, "r²SCAN": 16}, "Huang_Rhys_factor": {"HSE06": 43.0, "DD-r²SCAN": 41.0, "HISS": 41.0, "r²SCAN": 44.0}}], "electron_capture": {"reaction": "O_As–Si_Ga(-1) + e⁻ → O_As–Si_Ga(-2)", "centre": "repulsive", "energy_released_eV": {"HSE06": -0.05, "DD-r²SCAN": -0.06, "HISS": 0.03, "r²SCAN": -0.2}, "barrier_on_the_curves_eV": {"HSE06": 0.14, "DD-r²SCAN": 0.17, "HISS": 0.2, "r²SCAN": 0.22}, "Marcus's_barrier_eV": {"DD-r²SCAN": 0.16, "HISS": 0.14}, "absorbed_light_that_frees_the_carrier_eV": {"HSE06": 0.3, "DD-r²SCAN": 0.32, "HISS": 0.56, "r²SCAN": 0.12}, "doubts_on_the_cross_section": "In HSE06 and DD-r²SCAN the curves cross close to the minimum at which the coupling was taken, where a coupling that is linear in the move vanishes, so the cross-section may be off tenfold or more, mostly by being too small.", "direct_multiphonon_cross_section_at_300_K_cm²": {"HSE06": 3.1e-18, "DD-r²SCAN": 1.7e-18, "HISS": 9.9e-19}, "its_range_among_the_hybrids_in_decades": 0.5, "in_HSE06": {"coupling_eV_per_u½Å": 0.02, "coupling_taken_at": "O_As–Si_Ga(-2)", "Sommerfeld_factor_at_300_K": 0.24, "coefficient_at_300_K_cm³_per_s": 1.4e-10, "cross_section_cm²": {"150 K": 1.8e-20, "450 K": 1.5e-17}, "its_activation_energy_near_300_K_eV": 0.13}}, "hole_capture": {"reaction": "O_As–Si_Ga(-2) + h⁺ → O_As–Si_Ga(-1)", "centre": "attractive", "energy_released_eV": {"HSE06": 1.4, "DD-r²SCAN": 1.41, "HISS": 1.69, "r²SCAN": 1.15}, "barrier_on_the_curves_eV": {"HSE06": "over 2.5", "DD-r²SCAN": "not found, as too few points count", "HISS": "not found, as too few points count", "r²SCAN": "not found, as too few points count"}, "Marcus's_barrier_eV": {"DD-r²SCAN": 0.35, "HISS": 0.48}, "emitted_light_eV": {"HSE06": 1.05, "DD-r²SCAN": 1.03, "HISS": 1.16, "r²SCAN": 0.84}, "its_width_at_0_K_eV": {"HSE06": 0.13, "DD-r²SCAN": 0.13, "HISS": 0.15, "r²SCAN": 0.12}, "doubts_on_the_cross_section": "In HSE06 the capture releases over three times its relaxation energy, where one vibration gives far too little, and other routes usually take over. An attractive centre often captures much faster through its hydrogen-like states.", "direct_multiphonon_cross_section_at_300_K_cm²": {"HSE06": "under 1e-24"}, "in_HSE06": {"coupling_eV_per_u½Å": 0.0045, "coupling_taken_at": "O_As–Si_Ga(-1)", "Sommerfeld_factor_at_300_K": 8.7}}, "agreement_between_methods": {"the_level_lies": {"outside the gap": "HSE06, DD-r²SCAN and r²SCAN", "in the gap's upper half": "HISS"}, "the_electron's_capture_is": {"not inverted": "HSE06, DD-r²SCAN, HISS and r²SCAN"}, "the_hole's_capture_is": {"inverted": "HSE06, DD-r²SCAN, HISS and r²SCAN"}, "range_of_λ_among_the_hybrids_as_percent_of_its_mean": 14}, "atoms_in_HSE06": {"orbital_that_takes_the_carrier": "By Löwdin's projections at x = 0.5 and one k-point, which can make like atoms differ, it has 15% on Ga2 (mostly p), 13% on Ga1 (mostly s) and 12% on Ga3 (mostly s), and 17% on the half of the atoms that is furthest from the defect.", "bonds_and_near_distances_that_change_most_Å_from_-1_to_-2": ["Ga1–Ga2 3.614 → 2.553", "Ga1–As4 2.444 → 2.729", "Ga2–As6 2.685 → 2.931", "Ga2–Ga3 2.845 → 2.622", "Ga2–As7 2.544 → 2.763", "Ga1–As5 2.575 → 2.705"], "columns": "atom | place at x = 0, in Å from the defect's middle | move to x = 1, in Å | moments at x = 0 and 1, in μB | Bader charges likewise", "nearest_atoms": ["O1 | 0.25 -0.31 0.31 | -0.13 0.35 -0.11 | 0.02 0.00 | -1.58 -1.58", "Si1 | 0.71 0.77 -0.78 | 0.01 0.20 -0.14 | 0.01 0.00 | 2.00 2.11", "Ga1 | 0.59 -1.65 1.65 | -0.51 -0.09 -0.43 | 0.01 0.00 | 1.12 0.83", "Ga2 | -2.31 -1.51 -0.50 | 0.17 0.01 0.49 | 0.18 0.00 | 0.52 0.54", "Ga3 | -2.32 0.50 1.51 | -0.20 0.09 0.01 | 0.18 0.00 | 0.52 0.55", "As1 | 1.94 2.39 0.45 | 0.06 0.07 -0.05 | 0.00 0.00 | -0.96 -0.98", "As2 | 1.93 -0.45 -2.39 | 0.00 0.04 -0.02 | 0.00 0.00 | -0.96 -0.97", "As3 | -0.84 2.16 -2.16 | 0.00 0.12 -0.10 | 0.00 0.00 | -0.84 -0.91", "As4 | 1.90 -0.41 3.30 | -0.20 -0.15 -0.22 | 0.00 0.00 | -0.82 -0.77", "As5 | -0.94 -3.12 3.11 | 0.03 -0.11 0.13 | 0.00 0.00 | -0.80 -0.78", "As6 | -1.06 -3.15 -2.22 | 0.01 0.01 0.03 | 0.06 0.00 | -0.76 -0.74", "As7 | -3.80 -0.51 -2.30 | 0.18 -0.05 0.16 | 0.03 0.00 | -0.82 -0.76"]}, "curves_in_HSE06": {"columns": "x | Q in u½Å | the cell's energy in eV above its own minimum, of O_As–Si_Ga(-1) | of O_As–Si_Ga(-2). Brackets mark a point that the curve leaves out, as one charge's electrons are changing their state there or before it, and a dash one that wasn't obtained.", "points": ["-1.23 | -12.25 | 2.600 | –", "-0.92 | -9.18 | 1.406 | (2.059)", "-0.62 | -6.22 | 0.608 | (1.284)", "-0.45 | -4.47 | 0.299 | 0.988", "0.00 | 0.00 | 0.000 | 0.706", "0.17 | 1.66 | 0.023 | 0.674", "0.33 | 3.32 | 0.050 | 0.575", "0.50 | 4.98 | 0.055 | 0.417", "0.67 | 6.64 | 0.079 | 0.232", "0.83 | 8.30 | 0.160 | 0.072", "1.00 | 9.96 | 0.334 | 0.000", "1.25 | 12.42 | 0.887 | 0.251", "1.37 | 13.62 | 1.383 | 0.638", "1.51 | 15.06 | 2.295 | 1.450", "1.64 | 16.38 | 3.573 | 2.660"]}, "host_crystal": {"primitive_cell_Å": ["2.8340 -2.8341 0.0000", "-2.8340 0.0000 -2.8340", "2.8340 2.8341 0.0000"], "supercell_matrix": [[3, 6, 3], [3, 0, 3], [3, 0, -3]], "nearest_image_Å": 17, "means_over_directions_in_r²SCAN": {"optical_permittivity": 11.67, "static_permittivity": 13.6, "mean_longitudinal_optical_phonon_meV": 36}, "masses_of_one_band_and_valley_in_HSE06": {"electron": {"density_of_states": 0.061, "harmonic_mean": 0.061}, "hole": {"density_of_states": 0.58, "harmonic_mean": 0.13}}}, "notes_on_the_results": {"notes_with_values_in_HSE06_unless_they_name_another_method": ["In O_As–Si_Ga(-1), O has left its site.", "O_As–Si_Ga(-1) is never the lowest charge (a negative U), by at least 0.50 eV: 0 and -2 are equal at 1.20 eV from the valence band's edge.", "This O_As–Si_Ga(-2) lies 0.69 eV above the lowest that was found at that charge, and so is metastable. The level between the two charges' lowest states is at 0.70 eV from the valence band's edge.", "In O_As–Si_Ga(-2), O has left its site.", "At the other charge's structure O_As–Si_Ga(-2) has a lower electronic state than the one whose values are given: by 0.07 eV in HSE06 (net spin 0 μB) and 0.10 eV in DD-r²SCAN (net spin 2 μB).", "In HSE06, DD-r²SCAN and r²SCAN the level lies outside the gap, so one of the two charges would give up its carrier to a band.", "In HSE06 the bound on the hole's barrier holds only on this straight line. Two parabolas with the mean relaxation energy would cross at under half that height, so a bent path may be far lower.", "In HSE06, DD-r²SCAN, HISS and r²SCAN an atom moves by over 0.6 Å, so one straight vibration describes the change only roughly.", "In DD-r²SCAN the carrier changes its orbital on the defect between the minima. The curves keep to one orbital, so barriers beyond that change are less sure.", "In this host bonds that should be equal can come out slightly unequal. "]}, "run_times": ["HSE06 relaxation and search for lower electronic states in our DFT code, 4 runs (216 atoms): 53 to 90 s each on one H100.", "HSE06 in our DFT code: both charges' relaxations, the points of both curves, and the searches for lower electronic states (216 atoms): 747 s on one H100.", "HSE06 relaxation of the perfect supercell, and band edges in the primitive cell, in our DFT code (216 atoms): 16 s on one H100.", "HSE06 electron–phonon couplings with the band edges in our DFT code (216 atoms): 568 s on one H100.", "DD-r²SCAN in our DFT code: both charges' relaxations, the points of both curves, and the searches for lower electronic states (216 atoms): 694 s on one H100.", "DD-r²SCAN relaxation of the perfect supercell, and band edges in the primitive cell, in our DFT code (216 atoms): 33 s on one H100.", "HISS in our DFT code: both charges' relaxations, the points of both curves, and the searches for lower electronic states (216 atoms): 682 s on one H100.", "HISS relaxation of the perfect supercell, and band edges in the primitive cell, in our DFT code (216 atoms): 32 s on one H100.", "r²SCAN in our DFT code: both charges' relaxations, the points of both curves, and the searches for lower electronic states (216 atoms): 5,511 s on 32 vCPUs (Intel Xeon 6975P-C).", "r²SCAN relaxation of the perfect supercell, and band edges in the primitive cell, in our DFT code (216 atoms): 182 s on 32 vCPUs (Intel Xeon)."]}